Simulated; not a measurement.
{"material": "Ta₂Co on Cd₂SeTe(001)", "family": "metallic compounds on III–V and II–VI semiconductors", "design": {"semiconductor": "Cd2SeTe", "face": "(001)", "contact": "Ta2Co"}, "name": "Ta₂Co on Cd₂SeTe(001)", "semiconductor": "Cd2SeTe", "semiconductor_face": "(001)", "contact": "Ta2Co", "contact_structure": "relaxed from COD 1524529", "contact_space_group": "I4/mcm", "spin": "none, so any magnetic order is left out", "terminating_element": null, "segregated_element": null, "method": "Periodic cells of alternating semiconductor and contact, each with two interfaces and its own orientation of the contact, which takes the strain. The learned potential PET-MAD chose each cell's endings and arrangement. Our DFT code then relaxed all but the semiconductor's middle in r²SCAN (PAW, 480 eV). A barrier joins r²SCAN's Fermi level to the bulk's HSE06 band edges through the electrostatic potential in that middle, with spin–orbit coupling in the valence edge. It and the interface energy are means of the cell's two interfaces. The interface energy is against the bulk semiconductor and the strained contact, whose strain energy is the learned potential's, at the chemical potentials given, which are in the middle of any range that is left free, and against the pure element for any added atoms. That with no reservoir has each cell at the potentials that favour it least, of those that the two crystals allow with the difference between the two mixed elements held as given. A relaxation has settled once its forces are under 0.12 eV/Å and the next step promises under 0.03 eV, or once they are under 0.35 eV/Å and two steps have gained under 0.03 eV.", "check_against_measurements": {"summary": "This method failed its comparison with measurements on such contacts. Against 47 published barriers of cleanly laid contacts on III–V crystals, nearly all pure metals and two on an antimony-covered face, it was 0.30 eV off (root mean square), and 0.19 eV too low on average. The difference between two contacts on one crystal was 0.22 eV off, which is worse than the 0.17 eV of predicting none, though the difference between two semiconductors under one metal did beat that. These compounds, the ordered alloys and interface energies are unchecked. So these values are this method's, and aren't known to be a real contact's.", "properties": {}}, "notes": ["every interface is clean and at 0 K; the search lets the outer 3 to 4 Å of each crystal mix, which for a reactive metal can take up most or all of the contact, as that may be only 11 Å thick", "the search is short and can miss the lowest arrangement, and the barriers have no image lowering or band bending", "the k-mesh is shifted to leave out the zone's centre, so states at a band's very edge aren't sampled; a negative barrier means that the Fermi level lies in the band, and its size is rough", "VASP supplied the band edges' small steps from the k-mesh to the true extrema, and the spin–orbit shift", "the two mixed elements' chemical potentials differ as the energies of formation of CdSe and CdTe do, or as nearly as the contact allows", "Cd₂SeTe is an ordered crystal, which stands for the alloy with equal parts", "a parent compound's calculated gap is 0.2 to 0.4 eV too narrow, so this crystal's is probably narrower than the real alloy's", "the comparison with measurements above has no II–VI crystal; in a separate one, electron barriers on ZnS, ZnTe and CdTe were nearly 0.4 eV too low"], "caution": "Some of these results are doubtful; see the notes after them.", "electron_barrier_eV": 0.19, "hole_barrier_eV": 0.91, "hse06_band_gap_eV": 1.1, "interface_energy_J_per_m2": 0.71, "interface_energy_with_no_reservoir_J_per_m2": 1.09, "values_are": "means over the cells", "cells_without_a_result": 0, "barrier_standard_error_eV": 0.15, "barrier_standard_error_is": "from the difference between a cell's two interfaces", "chemical_potentials_against_the_elements_eV": {"Cd": -0.55, "Se": -0.95, "Te": -0.55, "Ta": -0.14, "Co": -0.28}, "cells": [{"contact_face": "(211)", "contact_strains_percent": [4.7, 0.6], "area_angstrom2": 81.0, "formula": "Cd32Co24Se21Ta48Te19", "electron_barrier_eV": 0.04, "hole_barrier_eV": 1.05, "interface_energy_J_per_m2": 0.74, "rough_electron_barriers_at_the_semiconductors_upper_and_lower_faces_from_the_field_in_its_middle_eV": [0.31, -0.22], "depth_of_the_deepest_atom_whose_bonding_differs_from_the_bulks_angstrom": 4.7, "k_mesh": [4, 4, 1], "largest_force_eV_per_angstrom": 0.063, "relaxation_settled": true, "thickest_mixed_layer_angstrom": 0.0, "contact_atoms": 72, "contact_atoms_over_3.6_angstrom_from_the_semiconductors": 48, "structure_from_the_learned_potential": {"lattice_angstrom": [[-9.0, 0.0, 0.0], [-4.5, -9.002, 0.0], [-2.792, 1.493, 41.623]], "species": ["Ta", "Ta", "Ta", "Ta", "Ta", "Ta", "Co", "Co", "Co", "Co", "Ta", "Ta", "Ta", "Ta", "Ta", "Ta", "Ta", "Ta", "Co", "Co", "Se", "Se", "Se", "Se", "Te", "Se", "Cd", "Cd", "Cd", "Cd", "Te", "Te", "Te", "Te", "Cd", "Cd", "Cd", "Cd", "Se", "Se", "Se", "Se", "Cd", "Cd", "Cd", "Cd", "Te", "Te", "Te", "Te", "Cd", "Cd", "Cd", "Cd", "Se", "Se", "Se", "Se", "Cd", "Cd", "Cd", "Cd", "Te", "Te", "Te", "Te", "Cd", "Cd", "Cd", "Cd", "Se", "Se", "Se", "Se", "Cd", "Cd", "Cd", "Cd", "Te", "Te", "Te", "Te", "Cd", "Cd", "Cd", "Cd", "Te", "Te", "Se", "Se", "Se", "Se", "Co", "Co", "Ta", "Ta", "Ta", "Ta", "Ta", "Ta", "Ta", "Ta", "Co", "Co", "Co", "Co", "Ta", "Ta", "Ta", "Ta", "Ta", "Ta", "Ta", "Ta", "Co", "Co", "Co", "Co", "Ta", "Ta", "Ta", "Ta", "Ta", "Ta", "Ta", "Ta", "Co", "Co", "Co", "Co", "Ta", "Ta", "Ta", "Ta", "Ta", "Ta", "Ta", "Ta", "Co", "Co", "Co", "Co", "Ta", "Ta"], "cartesian_positions_angstrom": [[-8.676, -5.742, -18.655], [-1.943, -1.234, -18.565], [-5.666, -5.709, -18.568], [-7.932, -1.22, -18.545], [-11.637, -7.129, -18.235], [-4.795, -2.581, -18.228], [-9.418, -3.351, -17.99], [-7.164, -7.797, -17.964], [-2.647, -3.043, -16.789], [-9.399, -7.515, -16.78], [-7.045, -3.575, -16.716], [-4.896, -8.158, -16.646], [-4.069, -5.128, -16.38], [-6.318, -0.645, -16.344], [-10.156, -5.174, -16.247], [-3.342, -0.447, -16.133], [-7.231, -6.269, -16.031], [-9.427, -1.958, -16.004], [-11.674, -7.314, -15.686], [-4.817, -2.599, -15.622], [-2.667, -2.319, -14.503], [-5.624, -4.547, -14.487], [-8.098, -0.197, -14.452], [-6.473, -7.992, -14.334], [-8.612, -4.039, -14.257], [-11.702, -5.607, -14.148], [-9.493, -7.542, -14.058], [-5.767, -1.573, -13.448], [-6.497, -6.797, -11.774], [-2.301, -2.362, -11.747], [-9.144, -6.803, -11.201], [-8.735, -2.188, -11.004], [-3.971, -6.778, -10.952], [-4.864, -2.26, -10.868], [-9.03, -4.442, -9.364], [-4.492, -8.98, -9.248], [-9.04, -8.922, -9.264], [-4.54, -4.681, -9.21], [-2.235, -4.488, -7.835], [-6.804, -4.532, -7.831], [-6.742, 0.008, -7.765], [-2.276, 0.01, -7.844], [-11.251, -6.751, -6.324], [-6.75, -6.751, -6.324], [-6.75, -2.25, -6.324], [-2.25, -2.25, -6.324], [-9.0, -6.751, -4.631], [-4.5, -6.751, -4.631], [-4.5, -2.25, -4.631], [-9.0, -2.25, -4.631], [-9.0, -4.501, -2.94], [-4.5, -4.501, -2.94], [-4.5, 0.0, -2.94], [0.0, 0.0, -2.94], [-2.25, -4.501, -1.47], [-6.75, -4.501, -1.47], [-6.75, 0.0, -1.47], [-2.25, 0.0, -1.47], [-11.251, -6.751, 0.0], [-6.75, -6.751, 0.0], [-6.75, -2.25, 0.0], [-2.25, -2.25, 0.0], [-9.0, -6.751, 1.693], [-4.5, -6.751, 1.693], [-4.5, -2.25, 1.693], [-9.0, -2.25, 1.693], [-9.0, -4.501, 3.384], [-4.5, -4.501, 3.384], [-4.5, 0.0, 3.384], [0.0, 0.0, 3.384], [-2.25, -4.501, 4.854], [-6.75, -4.501, 4.854], [-6.75, 0.0, 4.854], [-2.25, 0.0, 4.854], [-11.251, -6.751, 6.324], [-6.75, -6.751, 6.324], [-6.75, -2.25, 6.324], [-2.25, -2.25, 6.324], [-9.014, -6.648, 8.146], [-4.505, -6.873, 8.05], [-4.516, -2.318, 8.012], [-8.982, -2.605, 7.934], [-5.255, -9.336, 9.314], [-3.473, -0.025, 9.287], [-4.688, -4.583, 9.564], [-9.238, -5.963, 10.842], [-9.365, -2.846, 11.704], [-9.854, -9.435, 11.697], [-6.25, -3.884, 11.813], [-3.197, -5.077, 11.929], [-4.039, -8.415, 11.86], [-6.944, -7.453, 11.986], [-10.08, -4.978, 13.055], [-7.762, -9.428, 13.179], [-5.465, -5.692, 13.453], [-7.688, -1.201, 13.443], [-11.614, -7.04, 13.591], [-4.84, -2.494, 13.614], [-8.669, -6.898, 13.816], [-1.913, -2.406, 13.9], [-7.846, -3.951, 14.086], [-5.555, -8.46, 14.12], [-3.286, -4.472, 14.223], [-10.038, -8.987, 14.252], [-5.52, -4.23, 15.397], [-12.263, -8.739, 15.42], [-10.109, -4.936, 15.667], [-7.862, -9.435, 15.683], [-7.013, -6.334, 15.99], [-9.23, -1.844, 16.012], [-3.991, -6.314, 16.035], [-6.228, -1.812, 16.053], [-10.056, -7.647, 16.424], [-3.316, -3.162, 16.443], [-5.517, -8.421, 16.61], [-7.764, -3.918, 16.586], [-7.748, -8.015, 17.803], [-9.997, -3.512, 17.797], [-12.251, -8.77, 17.976], [-5.511, -4.279, 17.97], [-11.486, -5.634, 18.321], [-4.737, -1.132, 18.342], [-1.762, -1.11, 18.396], [-8.516, -5.61, 18.381], [-5.489, -6.985, 18.731], [-7.722, -2.487, 18.735], [-9.992, -7.719, 18.972], [-3.236, -3.221, 18.976], [-12.234, -7.336, 20.1], [-5.481, -2.834, 20.104], [-7.744, -8.07, 20.337], [-9.974, -3.576, 20.322], [-6.972, -4.945, 20.666], [-4.7, -9.439, 20.682], [-10.73, -9.414, 20.749], [-4.009, -4.936, 20.716], [-9.957, -6.284, 21.094], [-3.225, -1.784, 21.094], [-5.484, -7.052, 21.269], [-7.723, -2.528, 21.262], [-7.712, -6.652, 22.475], [-0.958, -2.132, 22.433], [-12.179, -7.383, 22.65], [-5.434, -2.91, 22.655]]}, "structure_relaxed_in_r2scan": {"lattice_angstrom": [[-9.0, 0.0, 0.0], [-4.5, -9.002, 0.0], [-2.838, 1.525, 41.642]], "species": ["Ta", "Ta", "Ta", "Ta", "Ta", "Ta", "Co", "Co", "Co", "Co", "Ta", "Ta", "Ta", "Ta", "Ta", "Ta", "Ta", "Ta", "Co", "Co", "Se", "Se", "Se", "Se", "Te", "Se", "Cd", "Cd", "Cd", "Cd", "Te", "Te", "Te", "Te", "Cd", "Cd", "Cd", "Cd", "Se", "Se", "Se", "Se", "Cd", "Cd", "Cd", "Cd", "Te", "Te", "Te", "Te", "Cd", "Cd", "Cd", "Cd", "Se", "Se", "Se", "Se", "Cd", "Cd", "Cd", "Cd", "Te", "Te", "Te", "Te", "Cd", "Cd", "Cd", "Cd", "Se", "Se", "Se", "Se", "Cd", "Cd", "Cd", "Cd", "Te", "Te", "Te", "Te", "Cd", "Cd", "Cd", "Cd", "Te", "Te", "Se", "Se", "Se", "Se", "Co", "Co", "Ta", "Ta", "Ta", "Ta", "Ta", "Ta", "Ta", "Ta", "Co", "Co", "Co", "Co", "Ta", "Ta", "Ta", "Ta", "Ta", "Ta", "Ta", "Ta", "Co", "Co", "Co", "Co", "Ta", "Ta", "Ta", "Ta", "Ta", "Ta", "Ta", "Ta", "Co", "Co", "Co", "Co", "Ta", "Ta", "Ta", "Ta", "Ta", "Ta", "Ta", "Ta", "Co", "Co", "Co", "Co", "Ta", "Ta"], "cartesian_positions_angstrom": [[-8.674, -5.743, -18.67], [-1.932, -1.26, -18.587], [-5.64, -5.716, -18.585], [-7.899, -1.223, -18.548], [-11.646, -7.097, -18.236], [-4.802, -2.544, -18.254], [-9.415, -3.353, -18.016], [-7.14, -7.807, -17.964], [-2.654, -3.049, -16.808], [-9.408, -7.538, -16.827], [-7.042, -3.582, -16.742], [-4.892, -8.181, -16.654], [-4.089, -5.153, -16.333], [-6.319, -0.629, -16.304], [-10.128, -5.205, -16.268], [-3.314, -0.471, -16.164], [-7.192, -6.281, -16.085], [-9.384, -1.999, -16.032], [-11.675, -7.309, -15.701], [-4.822, -2.583, -15.671], [-2.652, -2.344, -14.539], [-5.643, -4.489, -14.479], [-8.148, -0.192, -14.472], [-6.573, -7.973, -14.295], [-8.608, -4.066, -14.264], [-11.676, -5.594, -14.166], [-9.486, -7.593, -14.142], [-5.678, -1.494, -13.472], [-6.556, -6.787, -11.754], [-2.247, -2.374, -11.788], [-9.21, -6.782, -11.172], [-8.693, -2.184, -10.959], [-4.017, -6.778, -10.916], [-4.82, -2.27, -10.88], [-9.033, -4.454, -9.348], [-4.507, -8.98, -9.209], [-9.042, -8.918, -9.28], [-4.54, -4.681, -9.169], [-2.233, -4.486, -7.807], [-6.81, -4.526, -7.806], [-6.735, 0.006, -7.753], [-2.294, 0.009, -7.82], [-11.251, -6.751, -6.324], [-6.75, -6.751, -6.324], [-6.75, -2.25, -6.324], [-2.25, -2.25, -6.324], [-9.0, -6.751, -4.631], [-4.5, -6.751, -4.631], [-4.5, -2.25, -4.631], [-9.0, -2.25, -4.631], [-9.0, -4.501, -2.94], [-4.5, -4.501, -2.94], [-4.5, 0.0, -2.94], [0.0, 0.0, -2.94], [-2.25, -4.501, -1.47], [-6.75, -4.501, -1.47], [-6.75, 0.0, -1.47], [-2.25, 0.0, -1.47], [-11.251, -6.751, 0.0], [-6.75, -6.751, 0.0], [-6.75, -2.25, 0.0], [-2.25, -2.25, 0.0], [-9.0, -6.751, 1.693], [-4.5, -6.751, 1.693], [-4.5, -2.25, 1.693], [-9.0, -2.25, 1.693], [-9.0, -4.501, 3.384], [-4.5, -4.501, 3.384], [-4.5, 0.0, 3.384], [0.0, 0.0, 3.384], [-2.25, -4.501, 4.854], [-6.75, -4.501, 4.854], [-6.75, 0.0, 4.854], [-2.25, 0.0, 4.854], [-11.251, -6.751, 6.324], [-6.75, -6.751, 6.324], [-6.75, -2.25, 6.324], [-2.25, -2.25, 6.324], [-9.011, -6.706, 8.129], [-4.488, -6.856, 8.038], [-4.522, -2.285, 8.006], [-8.974, -2.637, 7.916], [-5.171, -9.358, 9.323], [-3.367, -0.047, 9.357], [-4.653, -4.556, 9.563], [-9.266, -5.981, 10.835], [-9.37, -2.818, 11.721], [-9.843, -9.407, 11.726], [-6.273, -3.926, 11.784], [-3.196, -4.957, 11.971], [-3.994, -8.427, 11.828], [-6.917, -7.467, 12.018], [-10.088, -4.976, 13.064], [-7.768, -9.458, 13.162], [-5.515, -5.668, 13.488], [-7.72, -1.165, 13.501], [-11.657, -7.016, 13.594], [-4.89, -2.502, 13.615], [-8.684, -6.89, 13.774], [-1.926, -2.41, 13.887], [-7.862, -3.938, 14.103], [-5.551, -8.462, 14.107], [-3.283, -4.507, 14.258], [-10.025, -9.021, 14.254], [-5.524, -4.231, 15.42], [-12.258, -8.723, 15.438], [-10.096, -4.995, 15.679], [-7.822, -9.485, 15.69], [-7.042, -6.348, 15.983], [-9.266, -1.857, 16.003], [-3.996, -6.311, 16.056], [-6.238, -1.815, 16.065], [-10.037, -7.705, 16.432], [-3.301, -3.205, 16.468], [-5.53, -8.406, 16.601], [-7.778, -3.912, 16.586], [-7.756, -8.03, 17.795], [-10.012, -3.53, 17.79], [-12.276, -8.804, 17.992], [-5.534, -4.303, 18.002], [-11.512, -5.661, 18.342], [-4.762, -1.144, 18.348], [-1.756, -1.093, 18.412], [-8.519, -5.61, 18.395], [-5.502, -6.993, 18.748], [-7.752, -2.489, 18.751], [-10.002, -7.709, 18.98], [-3.251, -3.208, 18.983], [-12.251, -7.342, 20.11], [-5.505, -2.828, 20.112], [-7.759, -8.049, 20.34], [-9.992, -3.567, 20.318], [-7.001, -4.954, 20.654], [-4.73, -9.429, 20.685], [-10.734, -9.383, 20.749], [-4.009, -4.908, 20.725], [-9.976, -6.239, 21.081], [-3.236, -1.748, 21.079], [-5.5, -7.012, 21.292], [-7.739, -2.508, 21.291], [-7.734, -6.646, 22.49], [-0.976, -2.119, 22.447], [-12.218, -7.318, 22.651], [-5.483, -2.856, 22.649]]}}, {"contact_face": "(001)", "contact_strains_percent": [4.7, 4.7], "area_angstrom2": 40.5, "formula": "Cd16Co12Se11Ta24Te8", "electron_barrier_eV": 0.33, "hole_barrier_eV": 0.76, "interface_energy_J_per_m2": 0.68, "rough_electron_barriers_at_the_semiconductors_upper_and_lower_faces_from_the_field_in_its_middle_eV": [0.2, 0.46], "k_mesh": [4, 4, 1], "largest_force_eV_per_angstrom": 0.08, "relaxation_settled": true, "thickest_mixed_layer_angstrom": 0.0, "contact_atoms": 36, "contact_atoms_over_3.6_angstrom_from_the_semiconductors": 24, "structure_from_the_learned_potential": {"lattice_angstrom": [[4.5, 4.501, 0.0], [-4.5, 4.501, 0.0], [-0.446, 1.492, 40.669]], "species": ["Co", "Co", "Ta", "Ta", "Ta", "Ta", "Co", "Co", "Se", "Se", "Se", "Cd", "Cd", "Te", "Te", "Cd", "Cd", "Se", "Se", "Cd", "Cd", "Te", "Te", "Cd", "Cd", "Se", "Se", "Cd", "Cd", "Te", "Te", "Cd", "Cd", "Se", "Se", "Cd", "Cd", "Te", "Te", "Cd", "Cd", "Se", "Se", "Ta", "Ta", "Ta", "Ta", "Co", "Co", "Ta", "Ta", "Ta", "Ta", "Co", "Co", "Ta", "Ta", "Ta", "Ta", "Co", "Co", "Ta", "Ta", "Ta", "Ta", "Co", "Co", "Ta", "Ta", "Ta", "Ta"], "cartesian_positions_angstrom": [[2.695, 5.261, -17.478], [-1.811, 5.28, -17.439], [0.401, 4.445, -16.458], [0.401, 1.577, -16.409], [-0.947, 7.515, -16.369], [-2.5, 3.036, -16.246], [2.614, 5.264, -14.997], [-1.897, 5.279, -14.851], [1.735, 3.048, -14.481], [0.394, 5.996, -14.439], [-4.191, 4.582, -14.332], [-1.309, 3.023, -13.473], [-2.065, 6.104, -12.077], [-0.073, 2.242, -11.001], [0.373, 6.737, -10.965], [-0.102, 8.904, -9.292], [0.006, 4.531, -9.272], [2.229, 4.49, -7.768], [-2.278, 4.512, -7.833], [-2.25, 6.751, -6.324], [2.25, 6.751, -6.324], [0.0, 6.751, -4.631], [0.0, 2.25, -4.631], [0.0, 0.0, -2.94], [0.0, 4.501, -2.94], [2.25, 4.501, -1.47], [-2.25, 4.501, -1.47], [-2.25, 6.751, 0.0], [2.25, 6.751, 0.0], [0.0, 6.751, 1.693], [0.0, 2.25, 1.693], [0.0, 0.0, 3.384], [0.0, 4.501, 3.384], [2.25, 4.501, 4.854], [-2.25, 4.501, 4.854], [-2.25, 6.751, 6.324], [2.25, 6.751, 6.324], [-0.0, 6.754, 8.028], [-0.0, 2.235, 8.029], [-0.0, -0.003, 9.839], [0.003, 4.495, 9.831], [-2.252, 2.262, 11.225], [2.253, 2.258, 11.225], [-0.001, 1.407, 12.517], [-1.4, 4.509, 12.517], [1.399, 4.511, 12.515], [-0.001, 7.618, 12.522], [2.251, 2.265, 13.598], [-2.255, 2.263, 13.599], [3.062, 4.513, 14.804], [0.005, 3.066, 14.804], [-3.057, 4.515, 14.804], [0.004, 5.95, 14.807], [-2.249, 2.26, 15.991], [2.25, 2.262, 15.995], [0.006, 7.569, 17.192], [-1.437, 4.509, 17.192], [0.006, 1.446, 17.192], [1.443, 4.513, 17.193], [2.254, 2.259, 18.388], [-2.247, 2.26, 18.385], [0.008, 3.066, 19.581], [3.073, 4.509, 19.581], [0.005, 5.944, 19.579], [-3.058, 4.515, 19.584], [-2.242, 2.254, 20.778], [2.257, 2.262, 20.798], [0.023, 7.587, 21.942], [-1.455, 4.501, 21.952], [0.02, 1.431, 21.956], [1.448, 4.51, 21.947]]}, "structure_relaxed_in_r2scan": {"lattice_angstrom": [[4.5, 4.501, 0.0], [-4.5, 4.501, 0.0], [-0.448, 1.488, 40.674]], "species": ["Co", "Co", "Ta", "Ta", "Ta", "Ta", "Co", "Co", "Se", "Se", "Se", "Cd", "Cd", "Te", "Te", "Cd", "Cd", "Se", "Se", "Cd", "Cd", "Te", "Te", "Cd", "Cd", "Se", "Se", "Cd", "Cd", "Te", "Te", "Cd", "Cd", "Se", "Se", "Cd", "Cd", "Te", "Te", "Cd", "Cd", "Se", "Se", "Ta", "Ta", "Ta", "Ta", "Co", "Co", "Ta", "Ta", "Ta", "Ta", "Co", "Co", "Ta", "Ta", "Ta", "Ta", "Co", "Co", "Ta", "Ta", "Ta", "Ta", "Co", "Co", "Ta", "Ta", "Ta", "Ta"], "cartesian_positions_angstrom": [[2.686, 5.274, -17.493], [-1.815, 5.262, -17.457], [0.376, 4.451, -16.463], [0.405, 1.598, -16.422], [-0.993, 7.522, -16.357], [-2.497, 3.06, -16.238], [2.618, 5.26, -15.044], [-1.882, 5.286, -14.879], [1.732, 3.077, -14.438], [0.415, 6.018, -14.463], [-4.18, 4.591, -14.368], [-1.304, 3.041, -13.435], [-2.039, 6.005, -12.123], [-0.036, 2.223, -10.993], [0.352, 6.725, -10.926], [-0.11, 8.896, -9.262], [0.003, 4.51, -9.25], [2.222, 4.49, -7.747], [-2.284, 4.51, -7.817], [-2.25, 6.751, -6.324], [2.25, 6.751, -6.324], [0.0, 6.751, -4.631], [0.0, 2.25, -4.631], [0.0, 0.0, -2.94], [0.0, 4.501, -2.94], [2.25, 4.501, -1.47], [-2.25, 4.501, -1.47], [-2.25, 6.751, 0.0], [2.25, 6.751, 0.0], [0.0, 6.751, 1.693], [0.0, 2.25, 1.693], [0.0, 0.0, 3.384], [0.0, 4.501, 3.384], [2.25, 4.501, 4.854], [-2.25, 4.501, 4.854], [-2.25, 6.751, 6.324], [2.25, 6.751, 6.324], [0.0, 6.763, 8.03], [0.0, 2.241, 8.03], [0.003, 0.003, 9.845], [0.004, 4.503, 9.823], [-2.244, 2.258, 11.204], [2.258, 2.256, 11.205], [0.008, 1.395, 12.519], [-1.379, 4.507, 12.53], [1.396, 4.506, 12.528], [0.007, 7.617, 12.519], [2.256, 2.255, 13.62], [-2.241, 2.258, 13.618], [3.074, 4.507, 14.778], [0.01, 3.067, 14.779], [-3.06, 4.507, 14.78], [0.01, 5.948, 14.78], [-2.242, 2.256, 15.996], [2.259, 2.254, 15.999], [0.004, 7.577, 17.186], [-1.427, 4.507, 17.188], [0.003, 1.436, 17.185], [1.445, 4.509, 17.18], [2.261, 2.265, 18.375], [-2.243, 2.259, 18.37], [0.021, 3.069, 19.583], [3.076, 4.512, 19.587], [0.012, 5.944, 19.581], [-3.06, 4.512, 19.587], [-2.236, 2.266, 20.769], [2.266, 2.248, 20.784], [0.02, 7.594, 21.958], [-1.446, 4.5, 21.981], [0.012, 1.43, 21.973], [1.46, 4.506, 21.96]]}}], "notes_on_the_results": {"notes": ["in cells 1 and 2 the two interfaces together are rich in the semiconductor's anions, as the search could choose among a face's endings and add atoms; a real contact with fewer to draw on could have another barrier", "at electron barriers under 0.14 eV the Fermi level is inside r²SCAN's own conduction band, whose electrons may hold the barrier up", "the search could add or remove atoms at the chemical potentials given, as if from a reservoir, and the interface energy includes what that gained; had the two crystals been their only source, with pure elements left over or the alloy's proportions shifted, the same cells would give 1.09 J/m², or less if those elements reacted in turn", "along (001) this ordered alloy is a stack of pure planes, and the search tried only three of each face's four endings, so which parent compound's layer meets the contact, and a surplus of up to a plane, may come from that limit or from only a slight preference"]}, "run_times": ["structure search with the learned potential PET-MAD, 2 runs (71 to 144 atoms): 422 to 997 s each on 16 vCPUs (AMD EPYC).", "r²SCAN relaxation in our DFT code, 2 runs (71 to 144 atoms): 60 to 354 s each on 16 vCPUs (AMD EPYC).", "r²SCAN single point in our DFT code (144 atoms): 507 s on 60 vCPUs (AMD EPYC).", "r²SCAN single point in our DFT code (71 atoms): 87 s on 16 vCPUs (AMD EPYC)."]}